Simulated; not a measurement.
{"formula": "Ga2O3", "crystal": "β-Ga2O3", "space_group": "C2/m", "property": "how much a point defect lowers the lattice thermal conductivity", "of": {"defect": "Cu between the atoms", "charge": 1, "unpaired_electrons": 0, "masses_amu": {"Cu": 63.5}, "1e20_per_cm3_as_percent_of_the_atoms": 0.11}, "series": ["Defects between the atoms in β-Ga2O3, at a charge of +1, as scatterers of heat", "Cu between the atoms in β-Ga2O3, at each charge, as a scatterer of heat", "Cu between the atoms in different crystals, at a charge of +1, as a scatterer of heat"], "method": {"programs": "VASP 6.6.1 for the forces, phono3py 4.13 for three-phonon scattering and the Boltzmann equation, FourPhonon 1.3 for four-phonon scattering, and our own scripts for the sum over the three lowest branches, isotope scattering (by Tamura's formula), relaxations, force constants and T-matrix", "steps": ["The defect's spin and starting structure were taken from a separate search of ours in VASP, among several structures. By that search's energies in r²SCAN, set against HSE06's band edges, this is its stable charge for Fermi levels from 1.29 to 4.17 eV above the valence-band top, in a gap of 4.2 eV.", "It was relaxed in r²SCAN in supercells of 90 and 160 sites, and from r²SCAN's structure in HSE06 and in PBEsol in 90, each at that method's own lattice constants, in a uniform background charge. Its distances and stretching constants are given for the large supercell in r²SCAN, and for the small one in the other two.", "In each of those, force constants were calculated for the guest and its first neighbours, and for any far-moved or spin-bearing atoms and their neighbours, by moves of ±0.02 Å, with symmetry used for equivalent atoms. In r²SCAN's small supercell that was done for the nearest 19 atoms, out to about the second neighbours, and every method takes the outer ones' part from there. HSE06 and PBEsol take the change from the small supercell to the large one from r²SCAN. Further out, to about 9 Å, the change in the force constants comes from the defect's strain and the pure crystal's third-order constants.", "Each phonon's rate of scattering is the T-matrix's, which holds to all orders for one defect in an endless crystal (after Mingo and others, 2010). It's averaged over the defect's orientations, multiplied by the concentration, and added to the phonon's other rates. A rate that is given for a frequency is a weighted mean over the phonons within about 12% of it, each scaled to it as the fourth power (or within about 20% and as the square, for the pure crystal's). So near a sharp resonance it can be far from the rate at that very frequency. Mass and bonds interfere, so their separate parts don't add up to the whole. A resonance here is a frequency at which one scattering channel's phase shift rises through an odd multiple of π/2, where that channel scatters as strongly as it can. It may be sharp or very broad, and is counted only if the shift goes on by at least 0.1π before it falls back. The shifts are found with the crystal's spectrum smoothed over about 0.2% of its highest frequency, so a resonance that needs a sharper feature of that spectrum, such as a flat band's edge, isn't counted. In 200 tests on coarser grids of frequencies and wavevectors, 96% gave the same result within 3%. In the others the lowest resonance moved by up to 60%, or was found on only one grid.", "The pure crystal was relaxed in each method, at 0 K and with no thermal expansion. HSE06's was relaxed in r²SCAN with the hybrid's change in the forces and stress added, as found in a supercell of 90 atoms.", "Its harmonic force constants come from moving each atom by ±0.02 Å, in r²SCAN in a supercell of 160 atoms. HSE06's and PBEsol's are those, plus the method's own difference from r²SCAN in 90 atoms. Each supercell has one k-point, away from Γ, and a cutoff of 420 eV. The dipoles' long-range part has VASP's Born charges in PBEsol, and the electronic permittivity in r²SCAN from our DFT code. It's multiplied by 1.05 in HSE06 and 0.91 in PBEsol, as fitted to their distant force constants.", "Its third- and fourth-order constants were fitted to the forces in small, randomly shaken supercells, in r²SCAN and in PBEsol. HSE06 has no fit of its own. It takes r²SCAN's, with the third order multiplied by 0.99, the ratio of the two methods' cubic forces in one shaken supercell.", "The conductivity is the lattice's alone, with three-phonon, four-phonon and natural isotope scattering, and is a mean over directions unless one is named. Relaxation times were summed over a mesh of 2,990 wavevectors, except in the three lowest branches, which our own script summed over 6,000 distinct ones that crowd towards Γ. There the three- and four-phonon rates are interpolated, with the three-phonon ones near Γ calculated on meshes two and four times as fine. For longer waves than were calculated, both are taken to fall as the square of the frequency. What the full solution of the Boltzmann equation adds to the relaxation times' result was taken from a mesh of 126 wavevectors, and the tunnelling between branches was added."], "known_error": "This method missed our pass mark against measurements at 300 K. For 11 impurities that give few free carriers, r²SCAN's added thermal resistivity is typically off by a factor of 1.6, either way, where the mark was 1.5. The worst three are off by 2.5 to 3, and the conductivity itself typically by 22%. Of 21 pairs of their samples that differ clearly, 15 are in the right order. A twelfth impurity gave no result. No oxide or interstitial is in that check. It's much worse for dopants that give free carriers. For five in Si, 3C-SiC and GaN, the measured added resistivity is typically four times r²SCAN's, and can be far more, probably because the carriers' own scattering is left out. So these values aren't those of a crystal with that many free carriers. The change in the force constants is cut off beyond the nearest atoms, in every method alike. Against r²SCAN's own forces for a frozen sound wave, on ten dopants, that put the bonds' part of the scattering off by about 10% in the middle of the acoustic band, and by a typical factor of 1.5 (2.7 at worst) at the lowest frequencies tested, either way. Against published calculations of 12 defects, r²SCAN's added resistivity is within 40% for nine. For three shallow dopants it's about two to four times smaller than theirs, which we haven't explained."}, "results": {"r²SCAN": {"mean_conductivity_at_300_K_without_free_carriers_W_per_m_K": {"pure": 19.0, "1e17 per cm³": 19.0, "1e18 per cm³": 19.0, "1e19 per cm³": 18.6, "1e20 per cm³": 15.8, "1e21 per cm³": 9.2}, "defects_per_cm3_that_lower_it_by": {"a tenth": 5e+19, "half": 9e+20}, "with_1e20_defects_per_cm3": {"fall_at_300_K_percent": 17, "added_thermal_resistivity_at_300_K_m_K_per_kW": 11, "conductivity_at_300_K_with_part_of_the_scattering_W_per_m_K": {"the change of the bonds alone, as if the guest had no mass": 16.6}, "other_conductivities_W_per_m_K": {"along a, at 300 K": {"pure": 14.1, "with_defects": 11.9}, "along b, at 300 K": {"pure": 24.5, "with_defects": 19.9}, "across a and b, at 300 K": {"pure": 18.6, "with_defects": 15.7}, "at 200 K": {"pure": 32.5, "with_defects": 24.4}, "at 400 K": {"pure": 13.6, "with_defects": 11.9}, "at 600 K": {"pure": 8.71, "with_defects": 8.0}, "with boundaries that limit free paths to 20 nm, at 300 K": {"pure": 6.17, "with_defects": 5.39}, "with boundaries that limit free paths to 100 nm, at 300 K": {"pure": 10.2, "with_defects": 8.41}, "with boundaries that limit free paths to 1000 nm, at 300 K": {"pure": 15.0, "with_defects": 12.1}}, "below_which_half_of_the_heat_is_carried_by_relaxation_times_at_300_K": {"frequency_THz": {"pure": 2.3}, "free_path_nm": {"pure": 79}}, "mean_scattering_rates_of_phonons_at_300_K_per_ns": {"1 THz": {"by_the_defects": 0.43, "by_their_bonds_alone": 0.34, "in_the_pure_crystal": 16}, "1.5 THz": {"by_the_defects": 2.6, "by_their_bonds_alone": 1.4, "in_the_pure_crystal": 36}, "2 THz": {"by_the_defects": 51, "by_their_bonds_alone": 5.1, "in_the_pure_crystal": 63}, "3 THz": {"by_the_defects": 67, "by_their_bonds_alone": 57, "in_the_pure_crystal": 130}, "4 THz": {"by_the_defects": 72, "by_their_bonds_alone": 67, "in_the_pure_crystal": 210}, "6 THz": {"by_the_defects": 79, "by_their_bonds_alone": 80, "in_the_pure_crystal": 320}}}, "lowest_resonance": {"frequency_THz": 1.9}, "the_guest's_neighbours": [{"to": "2 O", "distance_Å": 1.8, "stretching_constant_eV_per_Å2": 18.1}, {"to": "2 Ga", "distance_Å": 2.43, "stretching_constant_eV_per_Å2": 3.9}], "principal_stiffnesses_against_moving_that_atom_alone_eV_per_Å2": {"Cu": [2.0, 6.4, 37.4]}}, "HSE06": {"mean_conductivity_at_300_K_without_free_carriers_W_per_m_K": {"pure": 16.4, "1e17 per cm³": 16.4, "1e18 per cm³": 16.4, "1e19 per cm³": 16.1, "1e20 per cm³": 14.0, "1e21 per cm³": 8.47}, "defects_per_cm3_that_lower_it_by": {"a tenth": 5.9e+19, "half": "over 1e21"}, "with_1e20_defects_per_cm3": {"fall_at_300_K_percent": 15, "added_thermal_resistivity_at_300_K_m_K_per_kW": 11, "conductivity_at_300_K_with_part_of_the_scattering_W_per_m_K": {"the change of the bonds alone, as if the guest had no mass": 14.6}, "other_conductivities_W_per_m_K": {"along a, at 300 K": {"pure": 12.1, "with_defects": 10.5}, "along b, at 300 K": {"pure": 20.9, "with_defects": 17.4}, "across a and b, at 300 K": {"pure": 16.3, "with_defects": 14.1}, "at 200 K": {"pure": 27.7, "with_defects": 21.5}, "at 400 K": {"pure": 11.8, "with_defects": 10.5}, "at 600 K": {"pure": 7.61, "with_defects": 7.09}, "with boundaries that limit free paths to 20 nm, at 300 K": {"pure": 5.65, "with_defects": 5.0}, "with boundaries that limit free paths to 100 nm, at 300 K": {"pure": 9.04, "with_defects": 7.62}, "with boundaries that limit free paths to 1000 nm, at 300 K": {"pure": 13.1, "with_defects": 10.8}}, "below_which_half_of_the_heat_is_carried_by_relaxation_times_at_300_K": {"frequency_THz": {"pure": 2.2}, "free_path_nm": {"pure": 74}}, "mean_scattering_rates_of_phonons_at_300_K_per_ns": {"1 THz": {"by_the_defects": 0.41, "by_their_bonds_alone": 0.32, "in_the_pure_crystal": 21}, "1.5 THz": {"by_the_defects": 2.7, "by_their_bonds_alone": 1.5, "in_the_pure_crystal": 47}, "2 THz": {"by_the_defects": 51, "by_their_bonds_alone": 5.8, "in_the_pure_crystal": 82}, "3 THz": {"by_the_defects": 72, "by_their_bonds_alone": 66, "in_the_pure_crystal": 160}, "4 THz": {"by_the_defects": 80, "by_their_bonds_alone": 73, "in_the_pure_crystal": 280}, "6 THz": {"by_the_defects": 85, "by_their_bonds_alone": 84, "in_the_pure_crystal": 380}}}, "lowest_resonance": {"frequency_THz": 1.9}, "the_guest's_neighbours": [{"to": "2 O", "distance_Å": 1.8, "stretching_constant_eV_per_Å2": 17.7}, {"to": "2 Ga", "distance_Å": 2.44, "stretching_constant_eV_per_Å2": 4.0}], "principal_stiffnesses_against_moving_that_atom_alone_eV_per_Å2": {"Cu": [2.1, 6.6, 36.9]}}, "PBEsol": {"mean_conductivity_at_300_K_without_free_carriers_W_per_m_K": {"pure": 17.2, "1e17 per cm³": 17.2, "1e18 per cm³": 17.2, "1e19 per cm³": 16.8, "1e20 per cm³": 14.4, "1e21 per cm³": 8.47}, "defects_per_cm3_that_lower_it_by": {"a tenth": 5.3e+19, "half": 9.5e+20}, "with_1e20_defects_per_cm3": {"fall_at_300_K_percent": 16, "added_thermal_resistivity_at_300_K_m_K_per_kW": 11, "conductivity_at_300_K_with_part_of_the_scattering_W_per_m_K": {"the change of the bonds alone, as if the guest had no mass": 15.1}, "other_conductivities_W_per_m_K": {"along a, at 300 K": {"pure": 12.5, "with_defects": 10.7}, "along b, at 300 K": {"pure": 22.4, "with_defects": 18.4}, "across a and b, at 300 K": {"pure": 16.8, "with_defects": 14.3}, "at 200 K": {"pure": 29.1, "with_defects": 22.1}, "at 400 K": {"pure": 12.3, "with_defects": 10.9}, "at 600 K": {"pure": 7.93, "with_defects": 7.32}, "with boundaries that limit free paths to 20 nm, at 300 K": {"pure": 5.83, "with_defects": 5.11}, "with boundaries that limit free paths to 100 nm, at 300 K": {"pure": 9.48, "with_defects": 7.89}, "with boundaries that limit free paths to 1000 nm, at 300 K": {"pure": 13.8, "with_defects": 11.3}}, "below_which_half_of_the_heat_is_carried_by_relaxation_times_at_300_K": {"frequency_THz": {"pure": 2.2}, "free_path_nm": {"pure": 72}}, "mean_scattering_rates_of_phonons_at_300_K_per_ns": {"1 THz": {"by_the_defects": 0.48, "by_their_bonds_alone": 0.39, "in_the_pure_crystal": 18}, "1.5 THz": {"by_the_defects": 3.0, "by_their_bonds_alone": 1.6, "in_the_pure_crystal": 40}, "2 THz": {"by_the_defects": 49, "by_their_bonds_alone": 6.3, "in_the_pure_crystal": 70}, "3 THz": {"by_the_defects": 62, "by_their_bonds_alone": 59, "in_the_pure_crystal": 140}, "4 THz": {"by_the_defects": 72, "by_their_bonds_alone": 67, "in_the_pure_crystal": 230}, "6 THz": {"by_the_defects": 82, "by_their_bonds_alone": 83, "in_the_pure_crystal": 350}}}, "lowest_resonance": {"frequency_THz": 1.9}, "the_guest's_neighbours": [{"to": "2 O", "distance_Å": 1.8, "stretching_constant_eV_per_Å2": 17.4}, {"to": "2 Ga", "distance_Å": 2.44, "stretching_constant_eV_per_Å2": 3.8}], "principal_stiffnesses_against_moving_that_atom_alone_eV_per_Å2": {"Cu": [2.0, 6.0, 36.0]}}}, "agreement": "At 300 K, 1e20 of these defects per cm³ lower the mean conductivity by 17% in r²SCAN, 15% in HSE06 and 16% in PBEsol. So the methods agree closely on the added resistivity, whose largest value is 1.05 times the smallest. The lowest resonance is at 1.9 THz in r²SCAN, 1.9 THz in HSE06 and 1.9 THz in PBEsol.", "structure": {"host": {"cell_in_Å": {"r²SCAN": {"a": 12.276, "b": 3.047, "c": 5.822, "β": 103.8}, "HSE06": {"a": 12.285, "b": 3.042, "c": 5.807, "β": 103.736}, "PBEsol": {"a": 12.273, "b": 3.049, "c": 5.811, "β": 103.733}}, "sites_in_r²SCAN": [["Ga", "4i", 0.0907, 0.0, 0.295], ["Ga", "4i", 0.3412, 0.0, 0.1853], ["O", "4i", 0.1647, 0.0, 0.6094], ["O", "4i", 0.1733, 0.0, 0.0629], ["O", "4i", 0.4963, 0.0, 0.7561]], "starting_structure": "a measured one from the Crystallography Open Database"}, "the_guest's_place_in_r²SCAN_as_fractions_of_the_cell": [0.25, 0.75, 0.5], "nearby_atoms_in_r²SCAN_in_Å_from_the_guest_with_x_along_a_and_y_in_the_plane_of_a_and_b": [["Cu", 0.0, 0.0, 0.0], ["O", -1.5, 0.81, 0.58], ["O", 1.5, -0.81, -0.58], ["Ga", -1.86, 0.81, -1.34], ["Ga", 1.86, -0.81, 1.34], ["O", -0.35, 0.77, -2.49], ["O", 0.35, -0.77, 2.48], ["O", 1.24, 2.25, -0.64], ["O", -1.24, -2.25, 0.64], ["Ga", 1.68, 0.8, -1.89], ["Ga", -1.68, -0.8, 1.89], ["Ga", 1.68, 2.28, 1.16], ["Ga", -1.68, -2.28, -1.16], ["O", 2.72, 0.79, 1.49], ["O", -2.72, -0.79, -1.49], ["O", 0.31, 2.25, 2.43], ["O", -0.31, -2.25, -2.43], ["Ga", -1.61, 2.33, 1.82], ["Ga", 1.61, -2.33, -1.82]]}, "notes": {"on all the methods": ["These values are for this defect alone, spread at random, with no clusters or precipitates. The higher concentrations may be far more than the crystal can dissolve.", "A charged defect comes with free carriers or with other defects that balance its charge, and their own scattering is left out, as is any heat that carriers conduct. For a shallow dopant, the free carriers can scatter more than the dopant does.", "The charge's pull on the ions is included only within the supercell. In 16 tests in r²SCAN, carrying it on to 11 Å by Coulomb's law typically raised the added resistivity by about 10% (from −4 to +21%), so it's probably a little low here, unless other charges screen that pull. The rates at the lowest frequencies typically rose by half, and at most nearly threefold, while some others fell. In 56 more tests it moved the lowest resonance by over 10% in about a tenth, and at most by a factor of two.", "Spin–orbit coupling is left out.", "In r²SCAN, the added resistivity at 1e20 per cm³ changes by 3.3% without the finest mesh of wavevectors, by relaxation times, and by under 0.1% if the second neighbours' own force constants come from the strain alone.", "One of the pure crystal's shear moduli can be found from its long waves in two ways, which elasticity requires to agree. As speeds of sound, they differ by 8% in r²SCAN, probably from errors in the supercell's most distant force constants. ", "The pure crystal's own force constants and scattering rates were calculated once beforehand, in 1,291 core-hours, which the runs below leave out.", "VASP prints its BRMIX warning once in a charged cell's first, rough run, since that starts from neutral atoms' density. That one is harmless."]}, "run_times": ["r²SCAN relaxation in VASP, 2 runs (91 atoms): 1,268 to 1,778 s each on 16 vCPUs (AMD EPYC, Intel Xeon).", "r²SCAN force constants in VASP, 5 runs (91 atoms): 1,499 to 2,892 s each on 16 vCPUs (AMD EPYC, Intel Xeon).", "the change in the force constants, and the supercell's stability, 4 runs: 1 to 2 s each on 4 vCPUs (Intel Xeon).", "r²SCAN relaxation in VASP, 2 runs (161 atoms): 559 to 2,466 s each on 32 vCPUs (Intel Xeon).", "r²SCAN force constants in VASP, 4 runs (161 atoms): 2,128 to 4,975 s each on 32 vCPUs (AMD EPYC).", "the T-matrix, and the Boltzmann equation in phono3py, 3 runs: 122 to 160 s each on 16 vCPUs (AMD EPYC, Intel Xeon).", "the scattering's phase shifts, for any resonances, 3 runs: 74 to 81 s each on 16 vCPUs (AMD EPYC).", "HSE06 relaxation in VASP, 2 runs (91 atoms): 580 to 1,914 s each on 32 vCPUs (AMD EPYC, Intel Xeon).", "HSE06 force constants in VASP, 4 runs (91 atoms): 2,211 to 4,052 s each on 32 vCPUs (AMD EPYC, Intel Xeon).", "PBEsol relaxation in VASP (91 atoms): 516 s on 16 vCPUs (Intel Xeon).", "PBEsol force constants in VASP (91 atoms): 2,799 s on 16 vCPUs (Intel Xeon)."]}